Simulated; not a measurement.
{"formula": "NaPu(PO4)2", "space_group": "C2/m", "property": "relaxed structure and formation energy", "method": {"name": "r²SCAN+U (U = 1 eV on Pu)", "program": "dft", "known_error": "On 18 oxides and halides of Np and Pu in our tests, each left out of the fit of its elements' energies, it missed measured formation enthalpies by 0.04 eV per atom on average, but, partly against estimated enthalpies, it put some halides 0.05 to 0.27 too low."}, "notes": ["A learned potential took the relaxation's first steps, and DFT finished it. No distortion of lower symmetry was looked for, except any that an order of spins or orbitals brings, so the crystal may be unstable against one.", "The values with spin–orbit coupling rest on a further run, with no atom moved and the spins started along c. All the others leave it out.", "The hull is built from a list of measured and predicted phases of these elements, in the same method. Most of those were relaxed by a learned potential and then loosely by DFT, which in a few left the potential's cell as it was.", "The energies of the metals with a U, and of O₂, F₂ and Cl₂, each have a shift that is fitted to measured formation enthalpies.", "The density takes Pu's mass number as 244.", "A label such as O1 counts that element's sites, in the structure's order.", "Through its 6 O, Na shares edges with 2 Pu, and corners with 6 P. Through its 6 O, Pu shares edges with 2 Na, and corners with 6 P. Through its 4 O, P shares corners with 3 Na and 3 Pu.", "The formation energy is relative to bcc Na, Pu's fitted energy, black P (measured enthalpies usually start from red P or else from white P, which lies higher) and O₂'s fitted energy.", "Our list of phases has no other structure of this formula, so none was compared.", "The moments on plutonium are the spins alone, without the orbital moment, which opposes the spin and is usually as large or larger. The real moments on plutonium, and their order, may be quite different, or they may vanish.", "Plutonium has no stable isotope, so this crystal is radioactive.", "The formation energy isn't corrected for spin–orbit coupling.", "In our tests on NpO₂ and PuO₂, the gap in r²SCAN+U was 0.9 to 1.4 eV too narrow (against the measured gaps in McCleskey et al., J. Appl. Phys. 113, 013515, 2013).", "r²SCAN+U can choose the wrong magnetic order, or give one to a crystal that really has none."], "caution": "Some of these results are doubtful; see the notes after them.", "values": {"formation_energy_eV_per_atom": -2.605, "energy_above_hull_meV_per_atom": 94, "band_gap_eV": 0.95, "gap_is_direct": false, "least_direct_gap_eV": 0.97, "density_g_per_cm3": 4.4, "volume_Å3_per_atom": 14.36, "magnetic_order": "ferromagnetic", "kind_of_order_is_decided_in_this_method": false, "net_moment_μB_per_formula_unit": 3.0, "band_gap_with_spin_orbit_eV": 0.95, "dimensions_of_bonding": 3, "is_polar": false, "nearest_neighbours_Å": {"P–O": 1.47, "Pu–O": 2.12, "Na–O": 2.27}, "neighbours": {"Na": "6 O (2 at 2.27 and 4 at 2.68 Å, the nearest two 180° apart)", "Pu": "6 O (2 at 2.12 and 4 at 2.17 Å) [PuO₆ octahedron]", "P": "4 O (1 at 1.47 and 3 at 1.57 Å)", "O1": "1 P at 1.57 Å and 1 Pu at 2.12 Å", "O2": "1 P at 1.47 Å and 1 Na at 2.27 Å", "O3": "1 P at 1.57 Å, 1 Pu at 2.17 Å and 1 Na at 2.68 Å"}, "shortest_distances_of_other_pairs_Å": {"Na–Pu": 3.72}, "lowest_mixture_of_other_formulas": [{"formula": "PuO(PO4)", "space_group": "P-1", "share_of_atoms": 0.583, "formation_energy_eV_per_atom": -2.845, "structure_is_by_analogy": true}, {"formula": "NaPO3", "space_group": "P-1", "share_of_atoms": 0.417, "formation_energy_eV_per_atom": -2.496, "structure_is_from": "the Materials Project"}], "energy_above_that_mixture_meV_per_atom": 94}, "structure": {"cell": {"a": 8.393, "b": 5.514, "c": 7.448, "beta": 91.49}, "sites": [["Na", "2a", 0, 0, 0], ["Pu", "2c", 0, 0, 0.5], ["P", "4i", 0.3499, 0, 0.2707], ["O", "4i", 0.2458, 0, 0.4432], ["O", "4i", 0.2574, 0, 0.0999], ["O", "8j", 0.0403, 0.2715, 0.7065]], "relaxed_in": "r²SCAN+U (U = 1 eV on Pu)", "before_relaxation": {"source": "a calculated one from the Alexandria database", "space_group": "C2/m", "cell": {"a": 8.637, "b": 5.573, "c": 7.75, "beta": 93.32}, "sites": [["Na", "2a", 0, 0, 0], ["Pu", "2c", 0, 0, 0.5], ["P", "4i", 0.341, 0, 0.274], ["O", "4i", 0.2335, 0, 0.4336], ["O", "4i", 0.2532, 0, 0.103], ["O", "8j", 0.0517, 0.2731, 0.6975]]}}, "notes_on_the_results": {"notes": ["The magnetic order is undecided, since the lowest states are too close to rank with confidence.", "The gap depends on the order: in r²SCAN+U and on the same k-points, another state, with opposed spins and no net moment, has a gap that is 0.05 eV wider.", "Occupations of the f shells' natural orbitals, out of 1 for each spin, with U = 1 eV on Pu: Pu, majority 0.99 × 3, 0.34, 0.29, 0.28, 0.03 and minority 0.20, 0.18, 0.17, 0.07, 0.06, 0.05, 0.01. These 5f orbitals are found without spin–orbit coupling, which would mix them, so the real states are combinations of them.", "The electrons with a U may settle in several states, and this is the lowest that a search found in this cell.", "The band gap is indirect, from Γ to the zone-boundary point k = (1, 0, −0.5). Both edges of the gap belong to the majority spin. The least direct gap within one spin lies at the zone-boundary point k = (1, 0, −0.5). Here k is in the reciprocal axes of the conventional cell."]}, "run_times": {"relaxation_and_ground_state": ["The learned potential PET-OMat, first guess at the structure, which DFT may not use (12 atoms): 13 s on 4 vCPUs (Intel Xeon).", "r²SCAN+U single point, 11 runs (12 atoms): from 19 s (75 k-points, light settings) to 64 s (128 k-points, spin-polarised, light settings) on 4 vCPUs (Intel Xeon), summing to 7.5 min.", "r²SCAN+U single point, 9 runs (spin-polarised): from 22 s (24 atoms, 48 k-points, light settings) to 49 s (12 atoms, 240 k-points) on 16 vCPUs (Intel Xeon), summing to 4.8 min.", "r²SCAN+U search for the lowest filling of the orbitals, 2 runs (12 atoms, 18 k-points, spin-polarised, light settings): 15 s to 2.5 min each on 4 vCPUs (Intel Xeon).", "r²SCAN+U relaxation, 2 runs (12 atoms, spin-polarised): 33 s (120 k-points, 2 steps) and 85 s (48 k-points, 9 steps) on 16 vCPUs (Intel Xeon).", "r²SCAN+U single point with band energies, 2 runs (12 atoms, 240 k-points, spin-polarised): 32 s (bands at 65 k-points) and 52 s (bands at 232 k-points) on 16 vCPUs (Intel Xeon).", "r²SCAN+U single point with band energies (12 atoms, 75 k-points, bands at 15 k-points, spin-polarised): 65 s on 4 vCPUs (Intel Xeon).", "r²SCAN+U+SOC single point with band energies (12 atoms, 75 k-points, bands at 15 k-points): 63 s on 16 vCPUs (Intel Xeon).", "Together these used 3.2 vCPU-hours."]}}